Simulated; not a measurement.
{"formula": "SrAu5Si2", "space_group": "Immm", "property": "orbital make-up of the electronic states", "method": {"name": "r²SCAN, with Löwdin's projections of the states", "program": "our DFT code", "known_error": "In our tests on 61 crystals, our DFT code and VASP agreed within 0.05 eV on a centre and 1 point on a share nine times in ten, but another choice of orbitals often changes a share by 10 to 60% of itself, and typically moves a centre by 0.1 eV, or by 0.3 for an early metal's d and 0.7 for a metal's p."}, "notes": ["Our DFT code projects the states on free atoms' orbitals, made orthogonal by Löwdin's method, and our own script averages over energy, so counts and shares are approximate.", "A shell's centre is the mean energy of the middle 80% of its filled states, over all its element's atoms, and its marks are the means around their 10% and 90% points. Its count includes its share of the bonds, so a formally empty shell has one too.", "Energies are from the Fermi level, and states are counted down to −12 eV, or −17 for Si 3p. A shell may have gaps between its marks, so its centre is a mean and needn't be a level. Weight in a distant band can pull a mark far out, and the centre too.", "Densities of states are of both spins, and are converged to about 5%, except beside narrow peaks and in dips. Those at the Fermi level are averaged over about 0.1 eV, so beside a steep edge they take in its tail.", "The rest of the states lies in shells that aren't named, such as most elements' outer s, or in no orbital, as between the atoms. Most metals' empty p shells aren't projected on, so their neighbours' counts and shares take in part of that weight.", "The empty d shell of Sr is projected on for the shares, and not for the counts.", "The d shell of Sr is wide enough to take in part of the neighbours' states, so its weight at the Fermi level can be too high.", "These states are calculated without spin–orbit coupling, which would split Au 5d."], "structure": {"cell": {"a": 4.391, "b": 7.12, "c": 10.059}, "sites": [["Sr", "2a", 0, 0, 0], ["Au", "2d", 0.5, 0, 0.5], ["Au", "8l", 0, 0.2003, 0.3529], ["Si", "4j", 0.5, 0, 0.2562]], "relaxed_in": "r²SCAN", "starting_structure": "a calculated one from the Open Quantum Materials Database"}, "values": {"filled_shells": {"Au 5d": {"electrons_per_atom": 9.7, "centre_eV": -4.93, "lower_mark_eV": -6.6, "upper_mark_eV": -3.2}, "Si 3p": {"electrons_per_atom": 3.3, "centre_eV": -3.91, "lower_mark_eV": -7.2, "upper_mark_eV": -0.6}}, "states_at_the_fermi_level_per_eV_per_atom": 0.29, "mean_states_per_eV_per_atom_in_ranges_from_the_fermi_level": {"−1.5 to 0 eV": 0.39, "−0.3 to 0 eV": 0.3, "0 to 0.3 eV": 0.28, "0 to 1.5 eV": 0.28}, "shares_at_the_fermi_level_percent": {"Si 3p": 33, "Au 5d": 19, "Sr 4d": 15, "the rest": 32}, "states_at_the_fermi_level_per_eV_per_atom_of_its_element": {"Sr 4d": 0.36, "Au 5d": 0.09, "Si 3p": 0.39}}, "ground_state": {"method": "r²SCAN", "program": "our DFT code", "energy_above_hull_meV_per_atom": 23, "magnetic_order": "none"}, "notes_on_the_results": {"notes": ["Within 1.5 eV of the Fermi level the density of states, per eV and atom and averaged over about 0.1 eV, is highest (0.48) at −1.30 eV. Within 1.5 eV of the Fermi level it is lowest (0.25) at the upper end of that range."]}, "run_times": {"this_property": ["Our DFT code, r²SCAN single point with density of states, 2 runs (8 atoms, 10×10×10 k-mesh, 18×18×18 k-mesh for the density of states): 47 to 57 s each on 16 vCPUs (AMD EPYC).", "Of these, the runs added for the analysis of the shells (methods run: r²SCAN) used 13 vCPU-minutes.", "Of these, the runs added for the analysis of the Fermi level (methods run: r²SCAN) used 15 vCPU-minutes.", "A calculation may also rest on runs that weren't added for it."]}}